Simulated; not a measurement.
{"formula": "CeSbOSe2", "space_group": "P2_1/m", "property": "relaxed structure and formation energy", "method": {"name": "r²SCAN", "program": "dft", "known_error": "On layered and molecular crystals in our tests, it missed measured formation enthalpies by 0.09 eV per atom on average, and without dispersion forces made volumes 4% too large. Its competing phases and elements may have used any of our builds. Put on one zero, their energies agreed within 0.13 meV per atom in nine of ten, but about one magnetic run in fifty ended in another state."}, "notes": ["The values with spin–orbit coupling rest on a further run, with no atom moved and the spins started along c. All the others leave it out.", "The hull is built from a list of measured and predicted phases of these elements, in the same method. Most of those were relaxed by a learned potential and then loosely by DFT, which in a few left the potential's cell as it was.", "The states at the Fermi level are averaged over about 0.1 eV.", "A label such as Se1 counts that element's sites, in the structure's order.", "The formation energy is relative to fcc Ce, rhombohedral Sb, O₂ molecules and trigonal Se.", "Our list of phases has no other structure of this formula, so none was compared.", "r²SCAN leaves the 4f electron of trivalent Ce at the Fermi level, which can make an insulator a metal. A partly filled 4f shell has several states in r²SCAN, and a calculation can end in one that is up to 0.1 eV per atom above the lowest.", "r²SCAN can give a metal moments that are too large, or that the real one lacks, and can choose the wrong order.", "The moment on Ce is the spin alone, without the orbital moment, which opposes the spin and is usually larger."], "caution": "Some of these results are doubtful; see the notes after them.", "structure": {"cell": {"a": 4.083, "b": 4.086, "c": 14.323, "beta": 90.6}, "sites": [["Ce", "2e", 0.2488, 0.25, 0.4157], ["Sb", "2e", 0.2782, 0.25, 0.8667], ["O", "2e", 0.7501, 0.25, 0.4993], ["Se", "2e", 0.2551, 0.25, 0.6867], ["Se", "2e", 0.2938, 0.25, 0.1144]], "relaxed_in": "r²SCAN", "before_relaxation": {"source": "a calculated one, made by putting other elements into a structure from the Materials Project or the Crystallography Open Database and relaxing it with the learned potential PET-OMat", "space_group": "P4/nmm", "origin_choice": 2, "cell": {"a": 4.07, "c": 14.07}, "sites": [["Ce", "2c", 0.25, 0.25, 0.0862], ["Sb", "2c", 0.25, 0.25, 0.62], ["O", "2a", 0.75, 0.25, 0], ["Se", "2c", 0.25, 0.25, 0.395], ["Se", "2c", 0.25, 0.25, 0.8101]]}}, "values": {"formation_energy_eV_per_atom": -1.837, "energy_above_hull_meV_per_atom": 0, "cohesive_energy_eV_per_atom": 4.72, "band_gap_eV": 0.0, "states_at_fermi_level_per_eV_per_atom": 0.62, "unenhanced_sommerfeld_coefficient_mJ_per_K2_per_mol_of_atoms": 1.47, "density_g_per_cm3": 6.06, "volume_Å3_per_atom": 23.9, "magnetic_order": "ferromagnetic", "kind_of_order_is_decided_in_this_method": false, "net_moment_μB_per_formula_unit": 0.88, "formation_energy_with_spin_orbit_eV_per_atom": -1.834, "band_gap_with_spin_orbit_eV": 0.0, "states_at_fermi_level_with_spin_orbit_per_eV_per_atom": 0.62, "dimensions_of_bonding": 2, "is_polar": false, "nearest_neighbours_Å": {"Ce–O": 2.36, "Sb–Se": 2.58}, "neighbours": {"Ce": "4 O (1 at 2.36, 1 at 2.37 and 2 at 2.38 Å) and 4 Se at 3.24 Å [1 more Se at 3.88 Å]", "Sb": "5 Se (1 at 2.58, 2 at 2.70 and 2 at 3.12 Å) [1 more Se at 3.55 Å]", "O": "4 Ce (1 at 2.36, 1 at 2.37 and 2 at 2.38 Å)", "Se1": "1 Sb at 2.58 Å and 4 Ce at 3.24 Å", "Se2": "4 Sb (2 at 2.70 and 2 at 3.12 Å, the nearest two 98° apart)"}, "shortest_distances_of_other_pairs_Å": {"Ce–Ce": 3.76}, "lowest_mixture_of_other_formulas": [{"formula": "Ce4O4Se3", "space_group": "Pbam", "share_of_atoms": 0.55, "formation_energy_eV_per_atom": -3.111, "structure_is_by_analogy": true}, {"formula": "Sb2Se3", "space_group": "Pnma", "share_of_atoms": 0.417, "formation_energy_eV_per_atom": -0.287, "structure_is_from": "the Materials Project"}, {"formula": "Sb", "share_of_atoms": 0.033}], "energy_above_that_mixture_meV_per_atom": -6}, "measured": ["Measured on CeSbSe2O (P4/nmm): band gap 0.6 eV (powder, diffuse reflectance)."], "notes_on_the_results": {"notes": ["DFT reaches this structure both by itself and after a learned potential has taken the relaxation's first steps. No distortion of lower symmetry was looked for, except any that an order of spins or orbitals brings, so the crystal may be unstable against one.", "The crystal's relaxation began in space group P4/nmm with 10 atoms in the primitive cell, and didn't keep that symmetry.", "Through its 4 O and 4 Se, Ce shares faces with 4 Ce, edges with 4 Ce, and corners with 4 Ce and 4 Sb. Through its 5 Se, Sb shares edges with 4 Sb, and corners with 4 Ce and 4 Sb (Sb–Se–Sb 166°).", "The strongest bonds, judged by their lengths, form layers, and the shortest contact between those is Sb–Se at 3.55 Å.", "The Ce₄O₄Se₃ in the mixture lies 59 meV per atom below a measured form, which is in space group Amm2 (COD 4305044).", "The magnetic order is undecided, since the lowest states are too close to rank with confidence."]}, "run_times": {"relaxation_and_ground_state": ["r²SCAN single point, 12 runs (spin-polarised): from 21 s (10 atoms, 50 k-points) to 3.6 min (10 atoms, 72 k-points, light settings) on 4 vCPUs, summing to 19 min.", "r²SCAN single point, 5 runs (spin-polarised): from 49 s (20 atoms, 100 k-points, light settings) to 20 min (10 atoms, 384 k-points) on 16 vCPUs, summing to 28 min.", "r²SCAN single point (40 atoms, 64 k-points, spin-polarised, light settings): 8.4 min on 32 vCPUs (AMD EPYC).", "r²SCAN relaxation, 6 runs (10 atoms, spin-polarised): from 2.3 min (64 k-points, 6 steps) to 20 min (396 k-points, 8 steps) on 4 vCPUs, summing to 64 min.", "r²SCAN relaxation, 2 runs (spin-polarised): 28 s (10 atoms, 196 k-points, 8 steps) and 17 min (20 atoms, 84 k-points, 23 steps) on one H100 GPU.", "r²SCAN relaxation, 2 runs (20 atoms, spin-polarised): 27 min (200 k-points, 8 steps) and 96 min (84 k-points, 23 steps) on 16 vCPUs.", "r²SCAN relaxation (20 atoms, 200 k-points, spin-polarised, 6 steps): 70 min on 32 vCPUs (Intel Xeon).", "r²SCAN single point (10 atoms, 196 k-points, light settings): 14 s on 4 vCPUs (Intel Xeon Platinum 8488C).", "r²SCAN single point (20 atoms, 128 k-points, spin-polarised, light settings): 29 s on 16 vCPUs (AMD EPYC).", "r²SCAN single point (20 atoms, 128 k-points, spin-polarised, light settings): 8 s on one H100 GPU.", "r²SCAN relaxation, with its SCF unconverged (20 atoms, 84 k-points, spin-polarised): 33 s on one H100 GPU.", "r²SCAN relaxation, with its SCF unconverged, 2 runs (20 atoms, spin-polarised): 6.8 min (84 k-points) and 9.5 min (200 k-points) on 16 vCPUs (AMD EPYC).", "r²SCAN relaxation (20 atoms, 84 k-points, spin-polarised, 10 steps): 4.9 min on 16 vCPUs (AMD EPYC).", "r²SCAN relaxation (20 atoms, 200 k-points, spin-polarised, 6 steps): 18 s on one H100 GPU.", "r²SCAN single point with band energies (10 atoms, 384 k-points, bands at 265 k-points, spin-polarised): 12 min on 16 vCPUs (AMD EPYC).", "r²SCAN single point with density of states (10 atoms, 98 k-points, 784-point k-mesh for the density of states, spin-polarised): 67 s on one H100 GPU.", "r²SCAN+SOC single point with density of states (10 atoms, 98 k-points, 784-point k-mesh for the density of states): 6.4 min on 16 vCPUs (AMD EPYC).", "Together these used 98 vCPU-hours and 20 min of an H100."]}}